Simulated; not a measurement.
{"formula": "PtCu4Au", "space_group": "Pmmm", "property": "plasma frequency and Fermi velocity", "method": {"name": "r²SCAN", "program": "The DFT code and BoltzTraP2 26.3.1", "known_error": "In our tests on 28 metals, its plasma frequencies missed the measured ones by 13% in the median and were mostly too high, most of all in the magnets Fe and FeSn, at 1.7 and 2.6 times the measured."}, "notes": ["BoltzTraP2 interpolated the bands from 441 irreducible k-points. The sums over the Fermi surface are at 300 K, without spin–orbit coupling. The plasma frequency is Drude's, unscreened. All electrons are taken to have one mean free path λ, which isn't calculated. Correlations that make electrons heavier are left out."], "structure": {"cell": {"a": 2.752, "b": 3.565, "c": 8.086}, "sites": [["Pt", "1a", 0, 0, 0], ["Cu", "2q", 0, 0, 0.3213], ["Cu", "2t", 0.5, 0.5, 0.1663], ["Au", "1h", 0.5, 0.5, 0.5]], "relaxed_in": "r²SCAN", "starting_structure": "a calculated one from the Alexandria database"}, "values": {"plasma_frequency_eV": 6.38, "rms_fermi_velocity_1e5_m_per_s": 8.48, "resistivity_times_mean_free_path_1e-16_ohm_m2": 10.7, "lowest_plasma_frequency_eV": 6.3, "highest_plasma_frequency_eV": 6.47, "resistivity_times_mean_free_path_along_best_axis_1e-16_ohm_m2": 9.93, "resistivity_times_mean_free_path_along_worst_axis_1e-16_ohm_m2": 11.9}, "ground_state": {"method": "r²SCAN", "program": "dft", "energy_above_hull_meV_per_atom": 30, "magnetic_order": "none"}, "notes_on_the_results": {"notes": ["The plasma frequency is 6.47 eV along b, 6.36 along a and 6.30 along c, with a root mean square of 6.38. On their own k-mesh, these sums have 0.29 states per eV and atom at the Fermi level.", "The resistivity times λ is 9.93 × 10⁻¹⁶ Ω m² along a, 10.6 along b and 11.9 along c, with a harmonic mean of 10.7."]}, "run_times": {"this_property": ["r²SCAN single point with band energies, 2 runs (6 atoms, 576 k-points): 20 s (bands at 165 k-points) and 34 s (bands at 320 k-points) on 4 vCPUs (AMD EPYC).", "r²SCAN single point with band energies (6 atoms, 576 k-points, bands at 441 k-points): 11 s on 16 vCPUs (AMD EPYC).", "BoltzTraP2, band interpolation and Boltzmann transport, 2 runs (6 atoms, 7 bands): 11 s (441 irreducible k-points) and 12 s (165 irreducible k-points) on 4 vCPUs (AMD EPYC).", "Together these used 8.1 vCPU-minutes."]}}